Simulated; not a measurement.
{"formula": "Sr3Ni4Sb4", "space_group": "I-43m", "property": "Mössbauer parameters", "of": {"nucleus": "121Sb"}, "method": {"name": "r²SCAN", "program": "dft", "known_error": "In our tests its isomer shifts missed 16 measured ones by 0.5 mm/s on average, and its quadrupole couplings missed 83 measured ones of various elements, three of them Sb's, by 10% in the median."}, "notes": ["The parameters are for atoms at rest. Velocities are for the γ ray of 37.13 keV. The coupling is eQVzz, for the ground level's tabulated quadrupole moment Q of −543 mb (Stone, IAEA, INDC(NDS)-0833, 2021).", "The isomer shift is against InSb, from the density at the nucleus by a straight line that is fitted to the measured shifts of 16 sites. In our tests that line put InSb itself at +0.47 mm/s, and not at zero. How well it ranks similar crystals hasn't been tested.", "Spin–orbit coupling is left out, which can move the gradients at and beside Sb. In our tests it moved some heavy elements' by next to nothing, and Bi's in Bi₂Se₃ by over half."], "caution": "Some of these results are doubtful; see the notes after them.", "structure": {"cell": {"a": 7.934}, "sites": [["Sr", "6b", 0, 0.5, 0.5], ["Ni", "8c", 0.13, 0.13, 0.13], ["Sb", "8c", 0.3134, 0.3134, 0.3134]], "relaxed_in": "r²SCAN", "starting_structure": "a calculated one from the Alexandria database"}, "values": {"sites": {"Sb": {"isomer_shift_mm_per_s": 1.49, "quadrupole_coupling_mm_per_s": -0.03}}}, "ground_state": {"method": "r²SCAN", "program": "dft", "energy_above_hull_meV_per_atom": 98, "magnetic_order": "none"}, "notes_on_the_results": {"notes": ["At Sb, a coarser mesh of k-points changes the quadrupole coupling by 0.02 mm/s.", "So its gradient, in 10²¹ V/m², isn't given as a value: Vzz = +0.057 along ⟨111⟩ (towards a neighbouring Ni) and η = 0.", "By Löwdin's projections, Sb's valence shell holds 1.51 s and 3.79 p electrons, of which the p orbital along the axis of Vzz holds 1.25 electrons, and the two across it 1.27 each on average. These counts move charge from anions to cations, so they compare only between sites with like neighbours, and to about 0.03 electron. In our tests an imbalance of under 0.2 electron followed the gradient poorly. In a few test crystals an s electron was worth about −19 mm/s of shift, and a p electron +1."]}, "run_times": {"this_property": ["r²SCAN single point with electric field gradients, 2 runs (11 atoms): 26 s (7×7×7 k-mesh) and 56 s (10×10×10 k-mesh) on 4 vCPUs (Intel Xeon).", "r²SCAN single point (11 atoms, 7×7×7 k-mesh): 57 s on 4 vCPUs (Intel Xeon).", "Together these used 9.3 vCPU-minutes."]}}